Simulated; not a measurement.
{"formula": "LaAgGa", "space_group": "Imm2", "property": "electric field gradients and quadrupole couplings", "method": {"name": "r²SCAN", "program": "dft", "known_error": "In our tests on 74 crystals, 83 quadrupole couplings of various elements lay typically 10% from the measured ones, and within 25% four times in five, though small ones can be far off."}, "notes": ["The gradients are for atoms at rest. Vzz is the tensor's principal value of largest size. A coupling is the size of eQVzz/h, for the isotope's tabulated quadrupole moment Q (Stone, IAEA, INDC(NDS)-0833, 2021). A site's number counts its element's sites in the structure's order."], "caution": "Some of these results are doubtful; see the notes after them.", "values": {"sites": {"La1": {"Vzz_1e21_V_per_m2": -4.27, "asymmetry": 0.65, "isotope": "139La", "quadrupole_coupling_size_MHz": 21.3, "highest_NQR_line_MHz": 4.35}, "La2": {"Vzz_1e21_V_per_m2": -2.28, "asymmetry": 0.1, "isotope": "139La", "quadrupole_coupling_size_MHz": 11.4, "highest_NQR_line_MHz": 2.43}, "Ag": {"Vzz_1e21_V_per_m2": 16.9, "asymmetry": 0.12}, "Ga": {"Vzz_1e21_V_per_m2": 3.6, "asymmetry": 0.25, "Vzz_axis": "towards a neighbouring Ga", "isotope": "69Ga", "quadrupole_coupling_size_MHz": 14.9, "highest_NQR_line_MHz": 7.52}}}, "structure": {"cell": {"a": 4.725, "b": 7.455, "c": 8.031}, "sites": [["La", "2a", 0, 0, 0], ["La", "2b", 0, 0.5, 0.0582], ["Ag", "4d", 0, 0.2178, 0.3657], ["Ga", "4d", 0, 0.3103, 0.6982]], "relaxed_in": "r²SCAN", "starting_structure": "a calculated one, made by putting other elements into a structure from the Materials Project or the Crystallography Open Database and relaxing it with the learned potential PET-OMat"}, "ground_state": {"method": "r²SCAN", "program": "dft", "energy_above_hull_meV_per_atom": 0, "magnetic_order": "none"}, "notes_on_the_results": {"notes": ["By Löwdin's projections, Ga's p orbital along the axis of Vzz holds 0.77 electrons, and the two across it 0.91 each on average. These counts move charge from anions to cations, so they compare only between sites with like neighbours, and to about 0.03 electron. In our tests an imbalance of under 0.2 electron followed the gradient poorly.", "At La1, La2 and Ag, a coarser mesh of k-points may change the gradient by up to a quarter, or by 0.04 × 10²¹ V/m² where it is small.", "The remaining notes are on the crystal's structure and ground state.", "Learned potentials relaxed some other structures of this formula and put them higher, and DFT didn't calculate them, so one may still be lower."]}, "run_times": {"this_property": ["r²SCAN single point with electric field gradients, 2 runs (6 atoms): 16 s (1,440 k-points) and 27 s (2,880 k-points) on 16 vCPUs (AMD EPYC).", "r²SCAN single point (6 atoms, 648 k-points): 33 s on 4 vCPUs (AMD EPYC).", "Together these used 14 vCPU-minutes."]}}